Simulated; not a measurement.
{"material": "amorphous Si₂₆As₁₄Te₄₈S₁₂", "nominal_atomic_percent": {"As": 14.0, "S": 12.0, "Si": 26.0, "Te": 48.0}, "how_its_cells_were_made": "A learned potential (a NEP) cooled 6 melts of about 100 atoms (starting temperature 1200 K) at 0.7 K/ps, under 0.3 GPa, and another, PET-MAD, annealed them. VASP, in r²SCAN+rVV10 without spin, then relaxed each glass's atoms and volume at 0 K. The melts were cooled under a load, which was chosen to bring six trial glasses near their measured densities. So fast a quench leaves more disorder than a real glass has, and the composition may really crystallise or unmix.", "cell": "Number 6 of 6. One cell's values scatter about the glass's.", "atoms_in_the_cell": {"As": 14, "S": 12, "Si": 26, "Te": 48}, "structure": {"method": "A learned potential's quench, last relaxed in r²SCAN+rVV10 by our DFT code.", "cubic_cell_side_angstrom": 15.108, "positions_angstrom": {"As": [[6.27, 3.68, 8.34], [9.91, 10.15, 10.28], [14.31, 6.44, 14.13], [13.59, 7.29, 7.96], [11.2, 11.71, 13.73], [14.58, 12.59, 7.99], [12.12, 12.69, 8.17], [13.3, 1.94, 9.37], [2.94, 0.87, 4.87], [9.84, 9.69, 14.24], [12.39, 9.31, 7.16], [14.19, 13.31, 11.85], [6.55, 1.6, 9.61], [7.06, 10.65, 6.12]], "S": [[2.62, 5.57, 13.37], [8.24, 14.02, 14.57], [5.18, 13.62, 0.22], [12.31, 2.39, 11.46], [6.19, 10.82, 9.81], [8.35, 13.02, 11.17], [10.73, 13.41, 1.94], [8.79, 6.62, 14.49], [10.03, 5.28, 11.5], [2.05, 7.43, 4.38], [13.49, 10.12, 10.64], [1.81, 13.03, 13.73]], "Si": [[5.61, 9.88, 7.89], [14.53, 10.34, 7.09], [7.01, 4.85, 3.36], [0.96, 4.88, 14.6], [12.61, 14.34, 1.37], [2.62, 11.12, 14.33], [8.65, 3.77, 12.19], [5.23, 2.65, 11.29], [3.8, 13.53, 1.86], [1.79, 6.95, 2.31], [14.84, 11.74, 10.17], [7.11, 13.01, 1.01], [0.46, 14.48, 2.62], [10.55, 6.2, 13.34], [4.08, 2.86, 7.84], [2.42, 13.37, 11.68], [10.26, 13.5, 14.96], [3.06, 7.57, 13.98], [7.37, 7.02, 6.48], [11.97, 10.5, 9.12], [15.09, 8.09, 4.35], [8.49, 4.86, 0.59], [7.78, 3.12, 6.58], [13.6, 3.7, 12.5], [8.14, 11.63, 9.5], [10.25, 12.1, 11.58]], "Te": [[7.53, 14.17, 3.17], [1.13, 9.19, 13.62], [7.07, 10.47, 1.04], [4.78, 14.13, 11.38], [2.2, 11.25, 10.34], [0.77, 0.01, 10.92], [5.91, 6.86, 4.42], [11.84, 2.89, 7.43], [11.07, 9.28, 1.37], [2.59, 11.32, 1.76], [14.67, 4.01, 8.78], [1.53, 13.73, 4.81], [6.32, 4.72, 12.25], [5.88, 7.39, 8.46], [0.95, 2.36, 5.71], [6.47, 2.66, 4.47], [1.57, 4.46, 1.9], [6.05, 4.59, 1.03], [3.52, 10.48, 6.8], [3.87, 7.86, 1.22], [2.81, 4.31, 6.19], [14.44, 12.62, 1.33], [8.93, 1.86, 10.6], [8.17, 12.73, 7.25], [9.58, 1.32, 6.68], [12.32, 4.68, 14.6], [11.91, 0.15, 14.21], [4.92, 1.08, 13.2], [13.59, 6.42, 5.48], [4.96, 10.82, 13.38], [0.43, 2.58, 13.68], [4.04, 0.4, 7.25], [13.62, 0.98, 2.87], [2.38, 0.48, 1.41], [11.95, 13.9, 10.52], [9.49, 5.11, 2.88], [9.38, 2.86, 14.44], [9.15, 5.25, 6.61], [11.72, 8.35, 12.91], [4.89, 8.24, 12.4], [8.87, 9.91, 3.02], [5.04, 13.33, 4.06], [9.02, 8.92, 6.45], [0.97, 8.52, 7.91], [14.3, 5.83, 11.44], [14.87, 10.59, 4.62], [14.65, 8.0, 1.87], [3.05, 3.22, 10.16]]}}, "density": {"method": "The volume that VASP's r²SCAN+rVV10 gave after the learned potential's quench.", "known_error": "It was about 4% under the measured density in 32 chalcogenide glasses and films.", "g_per_cm3": 3.99}, "thermal_conductivity": {"method": "Calculated by the harmonic theory of Allen and Feldman, in r²SCAN+rVV10 without spin, by our plane-wave PAW DFT code. That relaxed the cell's atoms again at its volume, to 0.003 eV/Å, and found its force constants by perturbation theory, at 300 eV and Γ. They were interpolated to 4×4×4 wavevectors, with the long-ranged forces of the Born charges. A mode's diffusivity sums its couplings to the others by the heat flux, and we gave that sum's delta function a Gaussian's standard deviation of 0.43 meV, which is four spacings of the lower half of the modes. The modes have Bose–Einstein statistics, and the structure is frozen at every temperature. Anharmonicity, the long free paths of sound waves, any electrons' heat and a film's interfaces are left out.", "known_error": "It usually reads low, and it failed its check on changes. For about 35 chalcogenide glasses and films at room temperature, it gave a median of about 0.75 of the measured value, and 0.6 to 1.15 for eight in ten. Most bulk selenides read about 0.7, as did Ge₂Sb₂Te₅, the best-measured film, while one laboratory's films and two Te-rich glasses mostly read high. It followed the changes among bulk Ge–Ga–Se glasses, but among like tellurides it did worse than assuming none. Other temperatures are unchecked, and many such glasses soften or crystallise below 600 K.", "at_300_k_w_per_m_k": 0.108, "along_x_y_and_z_at_300_k_w_per_m_k": [0.116, 0.089, 0.118], "by_temperature_w_per_m_k": {"100 K": 0.0963, "150 K": 0.102, "200 K": 0.105, "250 K": 0.107, "300 K": 0.108, "400 K": 0.109, "500 K": 0.11, "600 K": 0.11}}, "dielectric_response": {"method": "Perturbation theory in r²SCAN+rVV10 by our DFT code, on one shifted k-point, with the ions' part from the harmonic modes at Γ. One soft mode can dominate that part in a cell.", "known_error": "These weren't checked against measurements, and defect levels in a quenched cell's gap can inflate them. In 99 chalcogenide cells the electronic constant was a median 6% above that of a method in VASP, and the static one 9%.", "electronic_dielectric_constant": 7.36, "static_dielectric_constant": 9.88, "mean_born_charges_e": {"As": 0.14, "S": -1.72, "Si": 2.03, "Te": -0.71}}, "run_times": ["r²SCAN+rVV10 relaxation, perturbation theory with a field and Allen–Feldman sums in our DFT code (100 atoms): 986 s on 16 vCPUs (AMD EPYC)."]}